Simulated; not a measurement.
{"formula": "BiFe(BO3)2", "space_group": "R-3", "property": "magnetocrystalline anisotropy and orbital moments", "method": {"name": "r²SCAN with spin–orbit coupling, in the projected form, by second variation", "program": "dft", "known_error": "On insulators with first-row d³ or high-spin d⁵ ions in our tests, it missed the measured anisotropy by up to 0.35 meV per magnetic atom. On eight of those in the DFT code, second variation missed by up to 0.13 meV, which was half of that crystal's measured value, and gave the wrong sign for one with a tiny anisotropy. r²SCAN has no unique form for spins that can tilt. On 60 random magnets with small cells, in the DFT code but with older PAW data and coarser k-meshes, the spin–orbit part in its multicollinear form, which we trust less, differed from the projected form's by a median of 21%, and had the other sign for 6. In the projected form, second variation came within 10% of self-consistent runs for 56 of the 58 of those that had both."}, "notes": ["These values belong to the calculated collinear order, which may well not be the real one, and another order would have others.", "With so heavy an element, second variation can be a third off a self-consistent result.", "The anisotropy is for 0 K, and includes the dipolar energy. We haven't tested the orbital moments against measurements.", "The remaining notes are on the crystal's structure and ground state.", "In our tests on oxides, the gap in r²SCAN with a U missed measured ones by 0.5 eV on average, and was about as often too wide as too narrow.", "r²SCAN+U can choose the wrong magnetic order, or give one to a crystal that really has none."], "caution": "Some of these results are doubtful; see the notes after them.", "structure": {"cell": {"a": 4.875, "c": 15.823}, "sites": [["Bi", "3a", 0, 0, 0], ["Fe", "3b", 0, 0, 0.5], ["B", "6c", 0, 0, 0.2399], ["O", "18f", 0.0331, 0.4069, 0.9089]], "relaxed_in": "r²SCAN+U (U = 2.5 eV on Fe)", "starting_structure": "a calculated one, made by putting other elements into a structure from the Materials Project or the Crystallography Open Database and relaxing it with the learned potential PET-OMat"}, "values": {"anisotropy_constant_MJ_per_m3": 0.031, "anisotropy_energy_meV_per_magnetic_atom": 0.021, "easy_axis": "[0.10 1 0.26]", "hard_axis": "[1 0.47 −0.02]", "direction_is_clear_of_the_known_error": false, "orbital_moments_μB": {"spins along [0.10 1 0.26]": {"Fe": 0.015}, "spins along [−0.05 1 −0.36]": {"Fe": 0.016}}}, "ground_state": {"method": "r²SCAN+U", "program": "dft", "energy_above_hull_meV_per_atom": 11, "magnetic_order": "antiferromagnetic"}, "notes_on_the_results": {"notes": ["In the calculated order, spins are opposed in 2/3 of the Fe–Fe pairs at 4.87 Å and in 1/3 at 5.98 Å. The real crystal's pattern can be another.", "Spin–orbit coupling is added to the collinear state by second variation. In r²SCAN the spin moments within atomic spheres are Fe ±3.99, O ±0.07 μB. This calculation leaves out the U, so its moments and gap differ from the ground state's. Without spin–orbit coupling, and on a rough k-mesh, the gap is about 1.6 eV.", "The easiest direction comes out as [0.10 1 0.26]. Spins along [−0.05 1 −0.36] cost 0.0212 meV per magnetic atom more, and along [1 0.47 −0.02], the hardest, 0.1218. The barrier between the first two is K = 0.0313 MJ/m³. K is less than semilocal functionals usually miss by in an insulator, so which direction is easier isn't settled. The order has less symmetry than the crystal, and this is for the domain whose spins are reversed by the shortest step along [110] and kept by that along b.", "In meV per magnetic atom, the energy along [−0.05 1 −0.36] less that along [0.10 1 0.26] is made of +0.0236 from spin–orbit coupling in second variation and −0.0024 from the dipolar fields between the atoms (without a sample's shape). Half the change in each element's spin–orbit energy is Bi +0.0315, Fe −0.0010, B +0.0000, O −0.0038. That splits what two elements cause together equally between them, and would add up to the first part if second order were exact.", "Orbital moments are means over a site's atoms, projected on orthogonalised (Löwdin) atomic orbitals, in second variation, and positive where parallel to the atom's spin.", "The dipolar part is summed over the spin density of the run without spin–orbit coupling. It leaves out each atom's field on itself, taking an atom to be all the points that lie nearest to it. With touching spheres as the atoms, it would be −0.0022 meV per magnetic atom, in place of −0.0024.", "In its projected form, r²SCAN sees the spin density only along the direction that is being tested, so a tilt of the spins away from that direction has no exchange field.", "The finest k-mesh has 384 points, with a smearing of 0.05 eV. The directions are compared by their free energies at that smearing. The PAW data and the cutoff, of 594 eV, are the defaults of the DFT code."]}, "run_times": {"this_property": ["r²SCAN single point (20 atoms, 48 k-points, spin-polarised): 16 s on 4 vCPUs (Intel Xeon).", "NumPy and SciPy, dipolar sum over the spin density: 7 s on 4 vCPUs (Intel Xeon).", "r²SCAN single point with force-theorem magnetic anisotropy, continued from the converged state, 2 runs (20 atoms, 48 k-points, spin-polarised): 64 s and 3.3 min (384-point k-mesh for the non-self-consistent bands) on 4 vCPUs (Intel Xeon).", "Together these used 19 vCPU-minutes."]}}